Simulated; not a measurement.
{"formula": "Sc4PdPt2Zn", "space_group": "R-3m", "property": "orbital make-up of the electronic states", "method": {"name": "r²SCAN, with Löwdin's projections of the states", "program": "our DFT code", "known_error": "In our tests on 61 crystals, our DFT code and VASP agreed within 0.05 eV on a centre and 1 point on a share nine times in ten, but another choice of orbitals often changes a share by 10 to 60% of itself, and typically moves a centre by 0.1 eV, or by 0.3 for an early metal's d and 0.7 for a metal's p."}, "notes": ["Our DFT code projects the states on free atoms' orbitals, made orthogonal by Löwdin's method, and our own script averages over energy, so counts and shares are approximate.", "A shell's centre is the mean energy of the middle 80% of its filled states, over all its element's atoms, and its marks are the means around their 10% and 90% points. Its count includes its share of the bonds, so a formally empty shell has one too.", "In our tests against measurement (in arXiv:1505.05245 and arXiv:2007.11150), r²SCAN put the d states of Zn and Cd 1.6 to 3.2 eV too high.", "Energies are from the Fermi level, and states are counted down to −12 eV, or −17 for Sc 3d and Zn 3d. A shell may have gaps between its marks, so its centre is a mean and needn't be a level. Weight in a distant band can pull a mark far out, and the centre too.", "Densities of states are of both spins, and are converged to about 5%, except beside narrow peaks and in dips. Those at the Fermi level are averaged over about 0.1 eV, so beside a steep edge they take in its tail.", "The rest of the states lies in shells that aren't named, such as most elements' outer s, or in no orbital, as between the atoms. Most metals' empty p shells aren't projected on, so their neighbours' counts and shares take in part of that weight.", "The d shell of Sc is wide enough to take in part of the neighbours' states, so its weight in the filled states and at the Fermi level can be too high.", "These states are calculated without spin–orbit coupling, which would split Pt 5d."], "values": {"filled_shells": {"Sc 3d": {"electrons_per_atom": 1.9, "centre_eV": -2.56, "lower_mark_eV": -4.9, "upper_mark_eV": -0.3}, "Pd 4d": {"electrons_per_atom": 9.3, "centre_eV": -3.66, "lower_mark_eV": -4.7, "upper_mark_eV": -2.5}, "Pt 5d": {"electrons_per_atom": 9.0, "centre_eV": -3.89, "lower_mark_eV": -4.7, "upper_mark_eV": -2.7}, "Zn 3d": {"electrons_per_atom": 9.9, "centre_eV": -7.55, "lower_mark_eV": -7.6, "upper_mark_eV": -7.5}}, "states_at_the_fermi_level_per_eV_per_atom": 0.6, "mean_states_per_eV_per_atom_in_ranges_from_the_fermi_level": {"−1.5 to 0 eV": 0.48, "−0.3 to 0 eV": 0.54, "0 to 0.3 eV": 0.66, "0 to 1.5 eV": 1.08}, "shares_at_the_fermi_level_percent": {"Sc 3d": 54, "Pt 5d": 10, "Pd 4d": 6, "the rest": 30}, "states_at_the_fermi_level_per_eV_per_atom_of_its_element": {"Sc 3d": 0.65, "Pd 4d": 0.3, "Pt 5d": 0.24, "Zn 3d": 0.01}}, "structure": {"cell": {"a": 4.657, "c": 22.803}, "sites": [["Sc", "6c", 0, 0, 0.124], ["Sc", "6c", 0, 0, 0.374], ["Pd", "3a", 0, 0, 0], ["Pt", "6c", 0, 0, 0.2486], ["Zn", "3b", 0, 0, 0.5]], "relaxed_in": "r²SCAN", "starting_structure": "a calculated one from the Alexandria database"}, "ground_state": {"method": "r²SCAN", "program": "our DFT code", "energy_above_hull_meV_per_atom": 3, "magnetic_order": "none"}, "notes_on_the_results": {"notes": ["Within 1.5 eV of the Fermi level the density of states, per eV and atom and averaged over about 0.1 eV, is highest (1.91) at +1.40 eV. Within 1.5 eV of the Fermi level it is lowest (0.22) at the lower end of that range."]}, "run_times": {"this_property": ["Our DFT code, r²SCAN single point with density of states (8 atoms, 9×9×9 k-mesh, 17×17×17 k-mesh for the density of states): 23 s on 16 vCPUs (AMD EPYC)."]}}